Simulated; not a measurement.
{"material": "amorphous In₄₈Ga₃₆Sn₁₆ oxide", "family": "amorphous oxide semiconductors", "design": {"base": "In", "second": "Sn", "second_percent": 16, "third": "Ga", "third_percent": 36, "fourth": null, "fourth_percent": 0}, "nominal_atomic_percent": {"Ga": 13.95, "In": 18.6, "O": 61.24, "Sn": 6.2}, "method": "One cell of this glass, which learned potentials quenched from the melt and DFT then relaxed. One cell's values scatter about the glass's. Springs kept the hot anions from pairing. So fast a quench leaves more disorder than a real glass has, and the composition may really crystallise or unmix. VASP then calculated the cells in r²SCAN+rVV10 at one k-point, without spin. A cell counts as relaxed if no force is over 0.15 eV/Å. A learned potential proposes how the ions follow a strain or a field, and directions in which it slides are pinned. That can leave one cell's modulus a fifth too high. The moduli are Voigt's averages, an upper bound. Neighbours are counted within 1.32 times the cation's usual distance to its three nearest anions, and their means are over the cations. The mean bond length averages each kind of bond's median. The formation energy is from the elements' crystals and molecules, whose runs had their own cutoff and k-meshes, with no correction. The electrons' responses are plain r²SCAN's. The spectrum is of independent electrons on a finer mesh, with the empty bands raised by HSE06's shift. Tauc's line is fitted where α is 30,000 to 200,000 per cm, and no gap is given where it ends well below the cells' lowest transitions. The index is at 633 nm, from ε∞ in a finite field, with that spectrum's dispersion.", "check_against_measurements": {"summary": "Against measurements on dense films and bulk glasses of oxides and oxynitrides, this method's mean error, and its root-mean-square error in a change, were: density 1% low and 5% (45 cases); Young's modulus 18% low and 21% (29 cases); index 1% high and 3% (34 cases); dielectric constant κ 3% low and 37% (76 cases); Tauc gap 13% low and 23% (31 cases, and 1 with no value). Over amorphous materials of all sorts, they were 1% high and 2% for 50 bond lengths, and 1% high and 13% for 53 coordination numbers. No formation energy or thermal conductivity was compared.", "properties": {"density": {"bar": "met", "least_change_taken_as_resolved": "12%"}, "Young's modulus": {"bar": "missed, with an error in a change of 21% (23% among films), against a bar of 11% and 64% for predicting no change", "least_change_taken_as_resolved": "26%"}, "refractive index": {"bar": "missed, with an error in a change of 4.1% among films, against a bar of 3.5% and 19% for predicting no change", "least_change_taken_as_resolved": "7%"}, "dielectric constant κ": {"bar": "missed, with an error in a change of 37% (45% among films), against a bar of 15% and 90% for predicting no change", "least_change_taken_as_resolved": "57%"}, "mean bond length": {"bar": "missed, with an error in a change of 2.7% among films, against a bar of 2% and 22% for predicting no change", "least_change_taken_as_resolved": "4%"}, "mean coordination number": {"bar": "missed, with an error in a change of 13% (15% among films), against a bar of 10% and 69% for predicting no change", "least_change_taken_as_resolved": "17%"}}}, "atoms_in_the_cell": {"Ga": 14, "In": 18, "O": 60, "Sn": 6}, "density_g_per_cm3": 6.209, "youngs_modulus_gpa": 97.785, "mean_coordination": 5.316, "mean_bond_length_angstrom": 2.053, "formation_energy_ev_per_atom": -1.842, "bulk_modulus_gpa": 100.459, "shear_modulus_gpa": 36.548, "failures": [], "structure_from_the_learned_potential": {"cubic_cell_side_angstrom": 10.821, "positions_angstrom": {"Ga": [[0.874, 4.696, 1.32], [2.317, 2.357, 7.337], [3.428, 0.575, 5.333], [2.756, 6.394, 3.406], [3.316, 8.487, 5.082], [5.111, 6.633, 9.52], [1.105, 7.773, 0.934], [7.222, 7.912, 0.592], [2.039, 5.289, 9.213], [9.697, 1.453, 8.061], [5.85, 5.058, 4.028], [7.469, 10.735, 2.387], [0.77, 10.301, 5.62], [6.787, 2.32, 3.842]], "In": [[9.431, 6.603, 9.781], [0.345, 7.423, 6.628], [7.146, 1.645, 10.29], [9.772, 1.77, 4.777], [4.411, 8.584, 1.674], [10.047, 10.086, 0.157], [7.9, 6.694, 7.014], [1.567, 10.78, 2.581], [1.197, 1.86, 10.22], [9.562, 2.491, 1.515], [7.723, 10.466, 6.081], [4.587, 0.406, 9.138], [9.817, 8.738, 3.594], [1.939, 9.683, 8.758], [6.715, 7.875, 3.911], [10.166, 4.453, 7.195], [4.443, 1.232, 1.706], [3.957, 5.406, 6.709]], "O": [[4.55, 8.036, 3.672], [4.01, 5.433, 4.473], [6.654, 8.991, 2.001], [5.478, 5.006, 10.272], [4.191, 1.747, 6.698], [8.773, 8.507, 10.671], [2.309, 9.955, 4.408], [9.802, 6.074, 5.723], [0.211, 9.055, 1.982], [0.114, 3.44, 0.171], [2.481, 4.95, 0.143], [2.132, 4.663, 2.849], [4.003, 9.275, 8.785], [8.474, 1.657, 3.163], [1.876, 7.222, 4.785], [0.778, 5.801, 8.039], [2.495, 0.881, 8.817], [7.832, 6.176, 0.377], [8.05, 9.86, 3.956], [4.239, 7.431, 6.341], [6.002, 0.845, 3.004], [1.733, 1.061, 6.097], [7.001, 8.511, 6.007], [6.295, 10.609, 7.768], [10.23, 4.275, 2.632], [7.939, 2.004, 8.362], [0.955, 8.869, 10.299], [9.522, 7.742, 7.991], [1.628, 9.083, 6.882], [7.122, 5.984, 5.048], [8.395, 0.464, 0.832], [9.412, 3.63, 5.375], [8.7, 7.053, 3.183], [5.422, 7.842, 0.036], [0.327, 0.92, 1.171], [2.641, 7.346, 1.814], [7.432, 4.093, 3.195], [5.742, 4.397, 6.939], [7.096, 1.687, 5.619], [3.532, 6.235, 8.644], [5.861, 6.04, 2.426], [2.745, 3.559, 8.779], [5.359, 2.399, 9.158], [7.926, 3.268, 0.457], [9.609, 0.513, 6.475], [3.001, 2.106, 0.445], [6.281, 7.329, 8.292], [3.123, 1.595, 3.635], [8.629, 5.18, 8.356], [5.627, 0.379, 0.114], [2.497, 3.858, 6.05], [3.278, 10.293, 1.512], [0.259, 2.703, 7.874], [4.457, 9.929, 5.746], [0.041, 0.277, 3.99], [5.227, 3.295, 4.245], [5.205, 3.254, 1.304], [10.558, 0.459, 9.33], [0.171, 6.275, 0.47], [10.288, 8.955, 5.505]], "Sn": [[4.036, 3.611, 10.462], [3.188, 3.524, 4.185], [5.333, 8.839, 7.272], [6.075, 2.491, 7.196], [6.696, 4.706, 1.141], [9.023, 5.205, 4.03]]}}, "structure_relaxed_by_dft": {"cubic_cell_side_angstrom": 10.804, "positions_angstrom": {"Ga": [[0.887, 4.689, 1.358], [2.328, 2.362, 7.317], [3.397, 0.587, 5.293], [2.864, 6.443, 3.394], [3.256, 8.485, 5.115], [5.077, 6.653, 9.511], [1.137, 7.756, 0.915], [7.228, 7.892, 0.584], [2.008, 5.287, 9.236], [9.705, 1.434, 8.034], [5.857, 5.022, 4.045], [7.468, 10.711, 2.381], [0.726, 10.304, 5.593], [6.772, 2.29, 3.841]], "In": [[9.456, 6.603, 9.741], [0.317, 7.423, 6.62], [7.153, 1.629, 10.261], [9.772, 1.8, 4.743], [4.421, 8.609, 1.671], [10.053, 10.06, 0.147], [7.849, 6.672, 7.019], [1.561, 10.78, 2.561], [1.199, 1.88, 10.177], [9.555, 2.472, 1.511], [7.751, 10.421, 6.056], [4.565, 0.386, 9.203], [9.813, 8.686, 3.559], [1.903, 9.699, 8.709], [6.694, 7.834, 3.9], [10.126, 4.437, 7.219], [4.435, 1.255, 1.723], [3.949, 5.399, 6.734]], "O": [[4.478, 7.98, 3.668], [4.034, 5.42, 4.514], [6.647, 8.958, 2.015], [5.478, 5.013, 10.247], [4.166, 1.789, 6.626], [8.773, 8.496, 10.638], [2.284, 9.954, 4.383], [9.829, 6.034, 5.72], [0.236, 9.042, 1.965], [0.121, 3.441, 0.183], [2.491, 4.913, 0.17], [2.162, 4.692, 2.856], [3.97, 9.262, 8.772], [8.453, 1.636, 3.145], [1.851, 7.204, 4.753], [0.675, 5.837, 8.154], [2.504, 0.901, 8.769], [7.847, 6.158, 0.375], [8.062, 9.824, 3.941], [4.204, 7.429, 6.361], [5.975, 0.806, 3.015], [1.699, 1.079, 6.072], [6.962, 8.497, 5.982], [6.282, 10.619, 7.761], [10.248, 4.212, 2.692], [7.955, 1.999, 8.342], [0.945, 8.814, 10.235], [9.459, 7.763, 7.949], [1.627, 9.066, 6.833], [7.128, 5.96, 5.059], [8.398, 0.45, 0.814], [9.324, 3.605, 5.422], [8.695, 7.001, 3.173], [5.422, 7.857, 0.035], [0.339, 0.918, 1.132], [2.694, 7.329, 1.75], [7.428, 4.073, 3.198], [5.741, 4.376, 6.93], [7.088, 1.65, 5.613], [3.489, 6.25, 8.654], [5.854, 6.032, 2.442], [2.77, 3.59, 8.742], [5.354, 2.378, 9.142], [7.914, 3.249, 0.469], [9.63, 0.511, 6.436], [3.03, 2.071, 0.383], [6.252, 7.334, 8.275], [3.082, 1.621, 3.602], [8.583, 5.174, 8.364], [5.644, 0.372, 0.159], [2.446, 3.882, 6.047], [3.273, 10.297, 1.499], [0.28, 2.711, 7.905], [4.43, 9.929, 5.737], [0.027, 0.303, 3.947], [5.205, 3.258, 4.233], [5.201, 3.262, 1.31], [10.585, 0.412, 9.278], [0.171, 6.256, 0.505], [10.238, 8.938, 5.481]], "Sn": [[4.049, 3.613, 10.429], [3.174, 3.543, 4.197], [5.312, 8.853, 7.259], [6.058, 2.454, 7.178], [6.697, 4.706, 1.136], [9.016, 5.175, 4.047]]}}, "run_times": ["melt and quench on the learned potential PET-MAD-S 1.6 (with VASP's single points, to correct its pressure), 6 runs (98 to 101 atoms): 2,557 to 5,724 s each on 16 vCPUs (AMD EPYC, Intel Xeon).", "r²SCAN+rVV10 relaxation in VASP, 6 runs (98 to 101 atoms): 3,240 to 6,984 s each on 16 vCPUs (AMD EPYC, Intel Xeon).", "r²SCAN response to a field in VASP, 4 runs (98 atoms): 1,559 to 3,883 s each on 16 vCPUs (AMD EPYC, Intel Xeon).", "r²SCAN+rVV10 force constants in VASP, 4 runs (98 atoms): 1,823 to 3,088 s each on 16 vCPUs (AMD EPYC, Intel Xeon).", "r²SCAN+rVV10 elastic constants in VASP, 6 runs (98 to 101 atoms): 2,434 to 4,581 s each on 16 vCPUs (AMD EPYC, Intel Xeon).", "HSE06 levels in VASP, 4 runs (98 atoms): 264 to 569 s each on 16 vCPUs (AMD EPYC).", "r²SCAN optical spectrum in VASP, 4 runs (98 atoms): 1,122 to 2,091 s each on 16 vCPUs (AMD EPYC, Intel Xeon)."]}